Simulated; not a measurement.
{"formula": "NaSrB5O9", "space_group": "P2_1/c", "property": "electric field gradients and quadrupole couplings", "method": {"name": "r²SCAN", "program": "dft", "known_error": "In our tests on 74 crystals, 83 quadrupole couplings of various elements lay typically 10% from the measured ones, and within 25% four times in five, though small ones can be far off."}, "notes": ["The gradients are for atoms at rest. Vzz is the tensor's principal value of largest size. A coupling is the size of eQVzz/h, for the isotope's tabulated quadrupole moment Q (Stone, IAEA, INDC(NDS)-0833, 2021). A site's number counts its element's sites in the structure's order.", "The remaining notes are on the crystal's structure and ground state.", "The gap in r²SCAN is typically 20 to 30% too narrow, by our tests."], "caution": "Some of these results are doubtful; see the notes after them.", "structure": {"cell": {"a": 6.491, "b": 13.95, "c": 8.04, "beta": 106.77}, "sites": [["Na", "4e", 0.0345, 0.085, 0.3497], ["Sr", "4e", 0.3989, 0.7287, 0.4399], ["B", "4e", 0.0558, 0.1441, 0.8685], ["B", "4e", 0.0867, 0.2479, 0.6243], ["B", "4e", 0.287, 0.5498, 0.7362], ["B", "4e", 0.3395, 0.1125, 0.7291], ["B", "4e", 0.4061, 0.5572, 0.1626], ["O", "4e", 0.0167, 0.726, 0.7549], ["O", "4e", 0.0119, 0.1715, 0.0311], ["O", "4e", 0.0727, 0.5588, 0.7002], ["O", "4e", 0.2496, 0.1916, 0.6003], ["O", "4e", 0.2698, 0.0208, 0.6449], ["O", "4e", 0.2813, 0.1268, 0.8872], ["O", "4e", 0.3323, 0.6469, 0.1433], ["O", "4e", 0.3719, 0.0393, 0.2921], ["O", "4e", 0.4215, 0.6248, 0.7268]], "relaxed_in": "r²SCAN", "starting_structure": "a calculated one from the Materials Project"}, "values": {"sites": {"Na": {"Vzz_1e21_V_per_m2": 0.9, "asymmetry": 0.36, "isotope": "23Na", "quadrupole_coupling_size_MHz": 2.27, "highest_NQR_line_MHz": 1.16}, "Sr": {"Vzz_1e21_V_per_m2": 6.23, "asymmetry": 0.23, "isotope": "87Sr", "quadrupole_coupling_size_MHz": 46.0, "highest_NQR_line_MHz": 7.63}, "B1": {"Vzz_1e21_V_per_m2": -0.41, "asymmetry": 0.76, "Vzz_axis": "along a", "isotope": "11B", "quadrupole_coupling_size_MHz": 0.404, "highest_NQR_line_MHz": 0.22}, "B2": {"Vzz_1e21_V_per_m2": 2.53, "asymmetry": 0.16, "Vzz_axis": "at 89° to its shortest bond (to O)", "isotope": "11B", "quadrupole_coupling_size_MHz": 2.48, "highest_NQR_line_MHz": 1.25}, "B3": {"Vzz_1e21_V_per_m2": 2.52, "asymmetry": 0.33, "Vzz_axis": "at 89° to its shortest bond (to O)", "isotope": "11B", "quadrupole_coupling_size_MHz": 2.47, "highest_NQR_line_MHz": 1.26}, "B4": {"Vzz_1e21_V_per_m2": -0.67, "asymmetry": 0.57, "Vzz_axis": "at 21° to its shortest bond (to O)", "isotope": "11B", "quadrupole_coupling_size_MHz": 0.659, "highest_NQR_line_MHz": 0.346}, "B5": {"Vzz_1e21_V_per_m2": 2.59, "asymmetry": 0.53, "Vzz_axis": "at 89° to its shortest bond (to O)", "isotope": "11B", "quadrupole_coupling_size_MHz": 2.54, "highest_NQR_line_MHz": 1.33}, "O1": {"Vzz_1e21_V_per_m2": 7.49, "asymmetry": 0.13, "isotope": "17O", "quadrupole_coupling_size_MHz": 4.63, "highest_NQR_line_MHz": 1.39}, "O2": {"Vzz_1e21_V_per_m2": 8.2, "asymmetry": 0.13, "isotope": "17O", "quadrupole_coupling_size_MHz": 5.08, "highest_NQR_line_MHz": 1.52}, "O3": {"Vzz_1e21_V_per_m2": 8.76, "asymmetry": 0.17, "isotope": "17O", "quadrupole_coupling_size_MHz": 5.42, "highest_NQR_line_MHz": 1.62}, "O4": {"Vzz_1e21_V_per_m2": 7.59, "asymmetry": 0.09, "isotope": "17O", "quadrupole_coupling_size_MHz": 4.7, "highest_NQR_line_MHz": 1.41}, "O5": {"Vzz_1e21_V_per_m2": 8.63, "asymmetry": 0.57, "isotope": "17O", "quadrupole_coupling_size_MHz": 5.34, "highest_NQR_line_MHz": 1.52}, "O6": {"Vzz_1e21_V_per_m2": 8.74, "asymmetry": 0.9, "isotope": "17O", "quadrupole_coupling_size_MHz": 5.41, "highest_NQR_line_MHz": 1.45}, "O7": {"Vzz_1e21_V_per_m2": -6.34, "asymmetry": 0.27, "isotope": "17O", "quadrupole_coupling_size_MHz": 3.93, "highest_NQR_line_MHz": 1.16}, "O8": {"Vzz_1e21_V_per_m2": 7.79, "asymmetry": 0.4, "isotope": "17O", "quadrupole_coupling_size_MHz": 4.82, "highest_NQR_line_MHz": 1.4}, "O9": {"Vzz_1e21_V_per_m2": 7.67, "asymmetry": 0.04, "isotope": "17O", "quadrupole_coupling_size_MHz": 4.75, "highest_NQR_line_MHz": 1.42}}}, "ground_state": {"method": "r²SCAN", "program": "dft", "energy_above_hull_meV_per_atom": 0, "magnetic_order": "none"}, "notes_on_the_results": {"notes": ["By Löwdin's projections, B2's p orbital along the axis of Vzz holds 0.54 electrons, and the two across it 0.62 each on average; B3's p orbital along the axis of Vzz holds 0.52 electrons, and the two across it 0.62 each on average; B5's p orbital along the axis of Vzz holds 0.54 electrons, and the two across it 0.63 each on average. These counts move charge from anions to cations, so they compare only between sites with like neighbours, and to about 0.03 electron. In our tests an imbalance of under 0.2 electron followed the gradient poorly.", "Where the asymmetry is near 1, Vzz's sign and axis say little."]}, "run_times": {"this_property": ["r²SCAN single point with electric field gradients (64 atoms, 60 k-points): 26 s on 16 vCPUs (AMD EPYC).", "r²SCAN single point (64 atoms, 60 k-points): 53 s on 16 vCPUs (AMD EPYC).", "Together these used 21 vCPU-minutes."]}}